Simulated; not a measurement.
{"formula": "CeYbSe3", "space_group": "Cmcm", "property": "a calculation that gave no result", "of": {"calculation": "harmonic phonons", "settings": {"functional": "r2SCAN", "listed": true}}, "method": {"name": "harmonic phonons, for the crystal as relaxed in r²SCAN+rVV10", "program": "dft"}, "notes": ["The remaining notes are on the crystal's structure and ground state.", "r²SCAN leaves the 4f electron of trivalent Ce at the Fermi level, which can make an insulator a metal. A partly filled 4f shell has several states in r²SCAN, and a calculation can end in one that is up to 0.1 eV per atom above the lowest. r²SCAN binds trivalent Yb too weakly, by about 0.6 eV for each Yb atom beyond its usual error, and divalent YbCl₂ by 0.4, in our tests against measurement. It also puts Yb's filled 4f levels too high, which narrows the gap of a compound of divalent Yb or closes it.", "r²SCAN+rVV10 can give a metal moments that are too large, or that the real one lacks, and can choose the wrong order."], "caution": "The crystal's structure or ground state is in some doubt; see the notes after the results.", "structure": {"cell": {"a": 4.026, "b": 13.192, "c": 9.843}, "sites": [["Ce", "4c", 0, 0.2508, 0.25], ["Yb", "4a", 0, 0, 0], ["Se", "4c", 0, 0.9083, 0.25], ["Se", "8f", 0, 0.3548, 0.5666]], "relaxed_in": "r²SCAN+rVV10", "starting_structure": "a measured one from the Crystallography Open Database"}, "ground_state": {"method": "r²SCAN+rVV10", "program": "dft", "energy_above_hull_meV_per_atom": 11, "magnetic_order": "antiferromagnetic"}, "notes_on_the_results": {"notes": ["It was stopped before it finished.", "The remaining notes are on the crystal's structure and ground state.", "One compound that might be among its lowest competing phases, Ce₄Yb₁₁Se₂₂ (from the Materials Project, space group C2/m, with 37 atoms in its primitive cell), went uncalculated, so the energy above the hull may be too low.", "In its magnetic order, a distortion strains the crystal by up to 0.2% and shifts atoms by up to 0.02 Å, which is averaged out in the structure that is given.", "With an open 4f shell on Yb, the crystal may really have a gap: in our tests r²SCAN left none in NaYbS₂, to which HSE06 gave 2.2 eV.", "A further run with spin–orbit coupling ended with markedly other moments than the ground state's, which may or may not be the coupling's doing."]}, "run_times": {"this_calculation": ["r²SCAN+rVV10 single point, with its SCF unconverged, 89 runs (spin-polarised): from 11 min (20 atoms, 160 k-points) to 3.4 h (40 atoms, 80 k-points) on 16 vCPUs (AMD EPYC), summing to 151 h.", "r²SCAN+rVV10 single point (20 atoms, 160 k-points, spin-polarised): 92 min on 16 vCPUs (AMD EPYC).", "r²SCAN+rVV10 single point (20 atoms, 160 k-points, spin-polarised): 2.0 h on 32 vCPUs (AMD EPYC).", "Together these used 2508 vCPU-hours."]}}